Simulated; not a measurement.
{"formula": "Y5Ir2Sb", "space_group": "I4/mcm", "property": "plasma frequency and Fermi velocity", "method": {"name": "r²SCAN", "program": "The DFT code and BoltzTraP2 26.3.1", "known_error": "In our tests on 28 metals, its plasma frequencies missed the measured ones by 13% in the median and were mostly too high, most of all in the magnets Fe and FeSn, at 1.7 and 2.6 times the measured."}, "notes": ["BoltzTraP2 interpolated the bands from 851 irreducible k-points. The sums over the Fermi surface are at 300 K, without spin–orbit coupling. The plasma frequency is Drude's, unscreened. All electrons are taken to have one mean free path λ, which isn't calculated. Correlations that make electrons heavier are left out."], "structure": {"cell": {"a": 7.769, "c": 13.443}, "sites": [["Y", "4c", 0, 0, 0], ["Y", "16l", 0.1573, 0.6573, 0.1345], ["Ir", "8h", 0.3601, 0.8601, 0], ["Sb", "4a", 0, 0, 0.25]], "relaxed_in": "r²SCAN", "starting_structure": "a calculated one, made by putting other elements into a structure from the Materials Project or the Crystallography Open Database and relaxing it with the learned potential PET-OMat"}, "values": {"plasma_frequency_eV": 2.29, "rms_fermi_velocity_1e5_m_per_s": 2.48, "resistivity_times_mean_free_path_1e-16_ohm_m2": 25.0, "lowest_plasma_frequency_eV": 2.21, "highest_plasma_frequency_eV": 2.32, "resistivity_times_mean_free_path_along_best_axis_1e-16_ohm_m2": 24.6, "resistivity_times_mean_free_path_along_worst_axis_1e-16_ohm_m2": 26.1}, "ground_state": {"method": "r²SCAN", "program": "dft", "energy_above_hull_meV_per_atom": 34, "magnetic_order": "none"}, "notes_on_the_results": {"notes": ["The plasma frequency is 2.32 eV in the ab plane and 2.21 along c, with a root mean square of 2.29. On their own k-mesh, these sums have 0.82 states per eV and atom at the Fermi level.", "The resistivity times λ is 24.6 × 10⁻¹⁶ Ω m² in the ab plane and 26.1 along c, with a harmonic mean of 25.0."]}, "run_times": {"this_property": ["r²SCAN single point with band energies, 9 runs (16 atoms, 5×5×5 k-mesh): from 8 s (bands at 27 k-points) to 51 s (bands at 851 k-points) on 16 vCPUs, summing to 4.4 min.", "BoltzTraP2, band interpolation and Boltzmann transport, 5 runs (16 atoms, 9 bands): from 3 s (27 irreducible k-points) to 8 s (851 irreducible k-points) on 4 vCPUs (AMD EPYC), summing to 24 s.", "Together these used 72 vCPU-minutes."]}}